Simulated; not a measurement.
{"material": "amorphous SiO₂/largely crystalline HfO₂ with an oxide layer of 75% Be and 25% Ge", "family": "dipole layers between amorphous silica and largely crystalline hafnia", "design": {"dopant": "Be", "codopant": "Ge", "share": 25}, "added_cations_1e14_per_cm2": {"Be": 5.44, "Ge": 1.81}, "method": "Learned potentials made this structure. NEP89 quenched the two films, and PET-MAD relaxed them, and then, with every mass set to 25 u, melted the middle of the stack at 5000 K, held it at 3200 K for 4.5 ps, cooled it to 1400 K in 9 ps and then to 100 K, and relaxed it. r²SCAN at 500 eV (PAW, Γ point, dipole correction) then relaxed it for up to 12 steps, towards 0.12 eV/Å. Atoms tagged 0 stayed where the potentials put them, and those tagged 2 moved as one body. The undoped stacks' and crystalline oxides' values were calculated beforehand in the DFT code, with the same PAW files. A threshold shift is the vacuum step of a blank, which is the same stack with a layer of HfO₂, less this stack's.", "check_against_measurements": "This method missed its check: for six elements, differences between mean shifts were 0.32 V off, where 0.25 was allowed and predicting no change gives 0.44. That supports a large change's direction, and not its size. The other quantities are unchecked. No measured shift was compared for Be. No measured shift was compared for Ge.", "limits": "There is no silicon channel, gate metal or fixed charge, and the layer was put at the interface by hand. The potentials have no explicit long-range electrostatics. PET-MAD's energies favour large dipoles more than r²SCAN's do, so it probably exaggerates differences between layers. The slab's free faces can set its gap. The melt's height is fixed by an assumed volume for each oxide, which the added thickness mostly repeats.", "note": "This is one small glass. Its step scatters from glass to glass by 0.6 to 1.2 V, depending on the layer, so only the mean of many is a prediction. A state's shares are as the DFT code divides it among the atoms, and another division would give other shares.", "zero_of_the_shifts": "The blank only adds HfO₂ to HfO₂, which should shift nothing, yet its vacuum step lies 0.26 ± 0.05 V from that of the stack with no layer, for an unknown cause. So the zero of these shifts is unsure by about that much, and those from the blank were mostly more negative than the measured ones.", "threshold_shift_of_all_cells_V": {"mean": 0.095, "standard_error": 0.079, "cells": 124, "mean_from_the_stack_with_no_layer": 0.355}, "r2SCAN": {"vacuum_step_hafnia_less_silica_eV": -0.34, "slab_gap_eV": 3.749, "highest_filled_state_shares": {"O": 0.95, "Si": 0.0, "Hf": 0.05, "Be": 0.0, "Ge": 0.0}, "lowest_empty_state_shares": {"O": 0.55, "Si": 0.01, "Hf": 0.26, "Be": 0.02, "Ge": 0.17}, "threshold_shift_V": -0.427, "largest_force_left_eV_per_angstrom": 0.077, "dopants": {"Be": {"effective_coordination_number": 3.36, "oxygen_bond_angstrom": 1.613, "share_of_its_oxygens_on_Si": 0.47, "share_of_its_oxygens_on_Hf": 0.71}, "Ge": {"effective_coordination_number": 3.82, "oxygen_bond_angstrom": 1.763, "share_of_its_oxygens_on_Si": 0.0, "share_of_its_oxygens_on_Hf": 1.0}}, "Si_O_Si_bridges": 41, "oxygens_on_one_Si": 15, "O_O_bonds": 0}, "structure_from_the_learned_potentials": {"cell_angstrom": [10.5, 10.5, 28.0], "elements": "O Si Si O O Si Si O O Si O O O O O O Si Si O O O O O Si O O O O O Si O O Si Si Si O O O O O Si O Si O O Si O Si O O O O O O Si Si Si O Si O Si O O O O O Si Si Si O O O O O Hf O O O O O Hf O Hf O Hf O O O O Hf O O O O O Hf O Hf Hf O Hf O O Hf Hf O O O O Hf O O Hf O O Hf Hf O Hf Hf O Hf Hf O O O Hf O O O O Hf O Hf O O Hf Hf O O O O O O Be O Be O O Ge Be O O O O Be O O O Be Be Ge", "tags": "100010010110110111110011000011111010011100101100100110011100101100100111222212212121221211222221122221211212112212211212111111212112211222111111111111111111111111", "positions_angstrom": [[2.943, 2.495, 10.727], [0.858, 0.258, 6.587], [0.683, 7.931, 6.239], [0.767, 7.976, 7.869], [5.902, 5.213, 12.685], [5.648, 7.048, 6.494], [1.409, 3.101, 6.652], [4.733, 5.656, 14.858], [6.904, 7.275, 5.441], [4.038, 1.183, 10.54], [8.845, 4.623, 12.671], [8.52, 2.298, 8.114], [3.737, 4.299, 12.407], [5.548, 1.249, 11.014], [2.857, 6.079, 7.959], [9.89, 2.144, 12.534], [1.888, 7.58, 13.7], [4.642, 4.361, 13.852], [9.864, 8.714, 9.687], [3.508, 10.462, 11.356], [10.346, 3.455, 6.394], [1.143, 9.414, 5.705], [1.773, 6.371, 12.622], [2.171, 9.632, 11.604], [4.306, 6.373, 5.838], [8.108, 4.556, 6.893], [7.948, 8.412, 7.526], [8.141, 2.042, 5.641], [7.265, 9.943, 12.135], [8.016, 2.797, 9.549], [10.481, 6.352, 10.61], [2.642, 8.722, 12.82], [7.09, 9.39, 13.694], [8.178, 8.204, 5.905], [6.819, 0.222, 10.783], [1.36, 10.481, 8.11], [1.685, 6.778, 5.711], [3.824, 1.308, 8.916], [6.5, 9.64, 9.564], [0.934, 0.119, 11.914], [8.206, 0.493, 6.195], [6.148, 6.028, 7.642], [9.751, 3.598, 11.871], [6.993, 0.261, 7.29], [2.272, 5.251, 10.217], [0.625, 1.24, 13.06], [1.627, 2.932, 8.239], [8.802, 3.104, 6.718], [1.908, 8.897, 10.181], [5.395, 8.51, 7.223], [6.852, 3.969, 9.144], [9.219, 3.53, 10.346], [4.704, 5.97, 10.258], [9.749, 0.4, 6.709], [2.838, 5.842, 6.365], [3.012, 2.73, 9.034], [9.196, 7.221, 10.102], [8.232, 7.262, 11.428], [6.639, 9.308, 7.958], [1.596, 1.596, 6.019], [1.207, 5.658, 11.317], [2.412, 4.269, 6.079], [7.621, 2.072, 15.964], [7.843, 1.393, 10.336], [9.667, 7.594, 5.716], [8.064, 9.692, 5.2], [3.565, 5.447, 9.275], [0.899, 9.18, 8.96], [7.376, 5.182, 8.21], [8.405, 6.222, 9.018], [3.241, 3.79, 14.827], [3.994, 3.949, 8.747], [4.5, 6.604, 20.988], [4.17, 8.353, 22.799], [3.021, 10.104, 22.374], [6.978, 4.854, 22.753], [6.855, 4.694, 17.118], [9.423, 8.357, 22.797], [7.021, 10.107, 20.794], [1.606, 9.767, 16.544], [0.357, 1.354, 21.267], [4.905, 4.938, 19.117], [5.614, 4.853, 21.275], [9.684, 4.179, 16.531], [3.024, 3.103, 22.371], [1.726, 4.859, 22.75], [5.537, 3.008, 14.063], [7.027, 6.598, 20.792], [4.394, 9.406, 16.449], [6.558, 6.378, 18.187], [4.497, 3.104, 20.98], [4.496, 10.107, 20.989], [9.748, 6.607, 20.984], [1.725, 1.354, 22.74], [9.422, 4.859, 22.8], [10.317, 6.793, 18.238], [3.199, 0.679, 17.939], [8.277, 6.604, 22.377], [5.612, 1.356, 21.278], [9.42, 1.35, 22.795], [8.275, 3.105, 22.382], [6.636, 0.06, 17.452], [1.772, 3.108, 20.787], [0.432, 3.218, 18.194], [4.141, 2.967, 18.586], [7.027, 3.104, 20.795], [0.245, 0.596, 14.45], [9.748, 3.108, 20.991], [0.653, 1.407, 19.057], [5.494, 1.59, 15.381], [9.741, 10.104, 20.978], [6.981, 8.354, 22.745], [2.697, 5.429, 16.004], [1.772, 10.101, 20.786], [1.776, 6.604, 20.787], [4.885, 10.01, 18.425], [5.018, 7.673, 15.495], [4.166, 1.358, 22.799], [1.51, 10.106, 18.556], [3.024, 6.603, 22.375], [6.298, 7.916, 13.739], [10.339, 9.437, 15.494], [3.459, 6.857, 18.96], [5.076, 2.731, 16.978], [2.326, 3.588, 17.631], [9.542, 10.478, 17.129], [0.362, 4.858, 21.272], [3.106, 8.781, 18.91], [1.728, 8.356, 22.744], [1.9, 6.344, 17.787], [0.367, 8.459, 19.128], [8.275, 10.103, 22.376], [6.978, 1.358, 22.754], [7.64, 6.183, 12.986], [5.51, 8.069, 19.089], [4.168, 4.85, 22.794], [0.361, 8.358, 21.269], [5.61, 8.355, 21.275], [8.706, 2.425, 18.181], [5.213, 1.375, 19.252], [0.159, 4.859, 19.14], [6.818, 7.462, 16.442], [8.405, 9.008, 14.612], [0.914, 5.448, 15.292], [2.797, 2.322, 14.57], [1.98, 2.201, 13.213], [8.314, 7.484, 15.699], [8.428, 6.428, 18.538], [0.483, 8.153, 14.124], [8.063, 3.558, 16.896], [9.896, 5.383, 15.37], [6.19, 10.477, 14.443], [8.597, 6.159, 14.8], [4.376, 6.592, 17.163], [9.706, 7.678, 16.549], [3.09, 10.475, 16.323], [3.478, 1.123, 15.251], [2.899, 7.292, 14.945], [0.85, 4.113, 11.834], [2.451, 3.324, 12.123], [4.807, 5.233, 11.584], [8.128, 0.896, 17.333]]}, "structure_after_r2SCAN": {"cell_angstrom": [10.5, 10.5, 28.0], "elements": "O Si Si O O Si Si O O Si O O O O O O Si Si O O O O O Si O O O O O Si O O Si Si Si O O O O O Si O Si O O Si O Si O O O O O O Si Si Si O Si O Si O O O O O Si Si Si O O O O O Hf O O O O O Hf O Hf O Hf O O O O Hf O O O O O Hf O Hf Hf O Hf O O Hf Hf O O O O Hf O O Hf O O Hf Hf O Hf Hf O Hf Hf O O O Hf O O O O Hf O Hf O O Hf Hf O O O O O O Be O Be O O Ge Be O O O O Be O O O Be Be Ge", "tags": "100010010110110111110011000011111010011100101100100110011100101100100111222212212121221211222221122221211212112212211212111111212112211222111111111111111111111111", "positions_angstrom": [[2.907, 2.496, 10.688], [0.858, 0.258, 6.587], [0.683, 7.931, 6.239], [0.767, 7.976, 7.869], [5.806, 5.191, 12.663], [5.648, 7.048, 6.494], [1.409, 3.101, 6.652], [4.495, 5.744, 14.739], [6.904, 7.275, 5.441], [4.013, 1.2, 10.501], [8.767, 4.686, 12.605], [8.52, 2.298, 8.114], [3.615, 4.336, 12.345], [5.522, 1.302, 10.96], [2.857, 6.079, 7.959], [9.802, 2.189, 12.423], [1.717, 7.672, 13.623], [4.452, 4.38, 13.827], [9.852, 8.755, 9.657], [3.501, 10.462, 11.298], [10.346, 3.455, 6.394], [1.143, 9.414, 5.705], [1.728, 6.465, 12.538], [2.138, 9.676, 11.559], [4.306, 6.373, 5.838], [8.108, 4.556, 6.893], [7.948, 8.412, 7.526], [8.141, 2.042, 5.641], [7.19, 9.982, 12.086], [8.012, 2.81, 9.538], [10.443, 6.39, 10.551], [2.556, 8.821, 12.827], [6.884, 9.396, 13.594], [8.178, 8.204, 5.905], [6.78, 0.264, 10.742], [1.36, 10.481, 8.11], [1.685, 6.778, 5.711], [3.824, 1.326, 8.874], [6.47, 9.659, 9.547], [0.894, 0.179, 11.786], [8.206, 0.493, 6.195], [6.148, 6.028, 7.642], [9.692, 3.668, 11.822], [6.993, 0.261, 7.29], [2.223, 5.251, 10.176], [0.525, 1.274, 12.944], [1.627, 2.932, 8.239], [8.802, 3.104, 6.718], [1.906, 8.871, 10.17], [5.395, 8.51, 7.223], [6.852, 3.969, 9.144], [9.21, 3.587, 10.283], [4.659, 6.009, 10.263], [9.749, 0.4, 6.709], [2.838, 5.842, 6.365], [3.018, 2.746, 9.013], [9.162, 7.262, 10.061], [8.164, 7.313, 11.35], [6.639, 9.308, 7.958], [1.596, 1.596, 6.019], [1.163, 5.705, 11.266], [2.412, 4.269, 6.079], [7.402, 2.226, 15.748], [7.83, 1.414, 10.324], [9.667, 7.594, 5.716], [8.064, 9.692, 5.2], [3.543, 5.457, 9.28], [0.899, 9.18, 8.96], [7.376, 5.182, 8.21], [8.399, 6.236, 8.98], [3.014, 3.859, 14.75], [4.0, 3.967, 8.754], [4.09, 6.766, 20.826], [3.76, 8.516, 22.637], [2.612, 10.266, 22.211], [6.569, 5.016, 22.591], [6.587, 4.829, 16.985], [9.013, 8.519, 22.634], [6.612, 10.27, 20.631], [1.333, 9.826, 16.43], [-0.052, 1.516, 21.105], [4.602, 5.094, 18.963], [5.205, 5.016, 21.112], [9.441, 4.3, 16.386], [2.615, 3.266, 22.209], [1.317, 5.022, 22.587], [5.286, 2.99, 14.029], [6.618, 6.76, 20.629], [4.125, 9.511, 16.35], [6.286, 6.511, 18.089], [4.088, 3.266, 20.818], [4.086, 10.269, 20.826], [9.339, 6.77, 20.821], [1.316, 1.516, 22.577], [9.012, 5.022, 22.638], [10.05, 6.918, 18.118], [2.883, 0.796, 17.802], [7.868, 6.767, 22.214], [5.203, 1.518, 21.116], [9.01, 1.512, 22.633], [7.866, 3.267, 22.219], [6.267, 0.345, 17.176], [1.362, 3.27, 20.625], [0.154, 3.356, 18.058], [3.871, 3.118, 18.406], [6.618, 3.267, 20.633], [0.095, 0.637, 14.319], [9.338, 3.27, 20.829], [0.299, 1.535, 18.889], [5.26, 1.543, 15.346], [9.332, 10.266, 20.816], [6.571, 8.516, 22.583], [2.456, 5.519, 15.89], [1.362, 10.264, 20.624], [1.367, 6.766, 20.624], [4.566, 10.146, 18.296], [4.791, 7.779, 15.362], [3.757, 1.521, 22.637], [1.191, 10.244, 18.436], [2.614, 6.765, 22.212], [6.131, 7.909, 13.583], [10.117, 9.49, 15.356], [3.162, 7.002, 18.792], [4.804, 2.859, 16.814], [2.041, 3.714, 17.483], [9.212, 10.562, 16.922], [-0.047, 5.02, 21.11], [2.786, 8.918, 18.797], [1.319, 8.518, 22.581], [1.613, 6.447, 17.65], [0.007, 8.626, 18.969], [7.866, 10.266, 22.213], [6.569, 1.521, 22.592], [7.498, 6.227, 12.887], [5.195, 8.227, 18.932], [3.759, 5.012, 22.632], [-0.048, 8.52, 21.106], [5.201, 8.518, 21.113], [8.406, 2.556, 18.009], [4.898, 1.518, 19.09], [-0.171, 4.991, 18.99], [6.574, 7.588, 16.33], [8.184, 9.052, 14.524], [0.699, 5.547, 15.124], [2.618, 2.387, 14.493], [1.866, 2.234, 13.116], [8.07, 7.578, 15.59], [8.153, 6.556, 18.385], [0.281, 8.242, 13.941], [7.8, 3.704, 16.716], [9.686, 5.489, 15.244], [5.892, 10.419, 14.314], [8.367, 6.236, 14.708], [4.115, 6.731, 17.018], [9.488, 7.742, 16.399], [2.8, 10.544, 16.222], [3.234, 1.171, 15.165], [2.666, 7.399, 14.904], [0.789, 4.176, 11.803], [2.353, 3.357, 12.06], [4.715, 5.247, 11.581], [7.853, 1.051, 17.131]]}, "run_times": ["melt and quench of 2 cells with the learned potential PET-MAD, 64 runs (162 atoms): 2,275 to 5,627 s each on 4 vCPUs (AMD EPYC, Intel Xeon).", "r²SCAN relaxation, 128 runs (162 atoms): 109 to 960 s each on 16 vCPUs (AMD EPYC, Intel Xeon).", "HSE06 single point, 4 runs (162 atoms): 334 to 816 s each on 16 vCPUs (AMD EPYC, Intel Xeon)."]}